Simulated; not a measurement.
{"formula": "BaPt2In", "space_group": "P6_3/mmc", "property": "optical response and colour of a metal", "method": {"name": "r²SCAN", "program": "dft", "known_error": "In our tests on 21 metals, its reflectance near 633 nm missed the measured one by 4 percentage points in the median, but by 19 to 28 in copper, TiN and AuAl₂, and in an earlier test by 38 in VN."}, "notes": ["The spectrum is that of independent particles, without local fields or spin–orbit coupling. The free electrons' damping isn't calculated, but taken as 0.1 eV. The transitions between bands are smeared by 0.1 eV, and their lifetimes, which would smooth peaks and dips, are left out.", "The lowest plasmon is taken as the first energy at which ε₁ rises through zero with an ε₂ under 2, or under 5 if that zero is sharp. The strongest peak of energy loss can lie far higher. Over 8 eV ε₁ often grazes zero, so the plasmon can be many eV wide, and another zero could have counted. Its energy hasn't been tested against measurement."], "caution": "The crystal's structure or ground state is in some doubt; see the notes after the results.", "values": {"unscreened_plasma_energy_of_free_electrons_eV": 4.52, "least_unscreened_plasma_energy_over_polarisations_eV": 2.0, "polarisation_of_plasmon_and_onset": "across c", "lowest_plasmon_eV": 9.83, "interband_onset_eV": null, "reflectance_percent": {"450 nm": 38, "550 nm": 52, "633 nm": 52, "650 nm": 52}, "permittivity_at_633_nm": {"ε1": -3.7, "ε2": 8.8}, "interband_ε2": {"0.5 eV": 67, "0.75 eV": 40, "1 eV": 19, "1.25 eV": 12, "1.5 eV": 10, "2 eV": 8.6, "3 eV": 7.7, "5 eV": 4.6}, "plasmonic_quality_−ε1/ε2_at_633_nm": 0.42, "colour_CIELAB": {"L*": 77, "a*": -2, "b*": 13, "C*": 13}, "sunlight_absorbed_by_an_opaque_piece_percent": 42, "daylight_through_a_10_nm_film_percent": 43, "width_of_hyperbolic_range_eV": 0.29, "absorption_of_a_small_sphere_in_water_um2_per_um3": {"400 to 700 nm": 25, "700 to 1350 nm": 5.8}, "mean_interband_ε2_from_800_to_2500_nm": 27}, "structure": {"cell": {"a": 4.655, "c": 11.105}, "sites": [["Ba", "2c", "1/3", "2/3", 0.25], ["Pt", "4f", "1/3", "2/3", 0.5403], ["In", "2a", 0, 0, 0]], "relaxed_in": "r²SCAN", "starting_structure": "a calculated one from the Alexandria database"}, "ground_state": {"method": "r²SCAN", "program": "dft", "energy_above_hull_meV_per_atom": 37, "magnetic_order": "none"}, "notes_on_the_results": {"notes": ["A reflectance is a flat surface's at normal incidence, and the colour is that of its mirror reflection in daylight. They and ε are means over polarisations. The film is free-standing, and the sunlight is AM1.5G. The sphere is far smaller than the wavelength, and a value for a range is a mean over photon energy.", "The crystal is so anisotropic that the film is calculated from the whole tensor of ε, and not from its mean. The film's value is the daylight that passes through flat grains which are much wider than the wavelength, averaged over all their orientations, for unpolarised light that falls face on. A single crystal 10 nm thick would pass 38 to 49%, depending on its orientation. A film whose grains are far smaller than its thickness would pass 44%, by Bruggeman's effective medium. We haven't tested either model of the grains against a measured film, and grains of a size between them can give a value outside both.", "The free electrons' plasma energy is 4.52 eV (5.4 across c and 2.0 along c). The plasmon is given for light polarised across c, where the crystal conducts best. That polarisation's ε₁ first rises through zero at 6.49 eV, but with an ε₂ of 2.6 that is too damped to count as a plasmon. With such a loss a zero counts only if its width is under a fifth of its energy, and this one's width is 1.81 eV. The lowest zero that is sharp, or has little loss, is the plasmon at 9.83 eV.", "Up to 8 eV, the mean ε₂ of the transitions between bands has a local peak of 7.7 at 3.0 eV. For light polarised across c, the ε₂ of the transitions between bands is already over 1 at 0.3 eV, the lowest energy that is looked at, so no onset is given. A clear window, in which it stays under 1 just above the plasmon, is looked for only where the plasmon lies under 5 eV.", "At 633 nm, by axis, ε is −8.6 + 10i across c and 6.0 + 5.5i along c. Depending on the polarisation, it reflects 64% across c and 26% along c, a contrast of 38 points.", "The absorption of a small sphere of it in water has no strong, clear peak between 0.5 and 5 eV, but rises to 92 μm² per μm³ by 5 eV. The sphere's plasmon needs ε₁ near −3.5 and a small ε₂.", "From 0.75 eV to 1.04 eV the crystal is hyperbolic: ε₁ is negative for one polarisation and positive for another, and in both larger in size than ε₂. The loss matters least at 0.93 eV, where ε is −60 + 31i across c and 15 + 7.9i along c. Its lower end is set by the positive ε₁, and just beyond it ε is 7.0 + 7.3i along c. Its upper end is set by the positive ε₁, and just beyond it ε is 16 + 17i along c.", "The remaining notes are on the crystal's structure and ground state.", "Another structure of this formula, one from Alexandria in space group R-3m, lies 10 meV per atom below the crystal."]}, "run_times": {"this_property": ["r²SCAN single point with independent-particle optics (8 atoms, 400 k-points, 149 bands, k·p interpolation between the k-points): 2.5 min on 4 vCPUs (Intel Xeon)."]}}